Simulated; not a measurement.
{"formula": "BaAu2GeSe2S2", "space_group": "C2", "property": "Raman spectrum", "method": {"name": "harmonic modes at Γ, from force constants by displacements in r²SCAN+rVV10, and Born charges and Raman tensors by perturbation theory in r²SCAN, with Placzek's formula for a powder's areas at 532 nm and 300 K, off resonance", "program": "The DFT code, with our own scripts for the modes, their symmetries and their areas", "known_error": "In our tests on 40 insulators, half of 110 measured Raman lines were met within 1.4%, and nine in ten within 7%; the line of largest area was the one that is measured strongest in 8 of 10 crystals (whose spectra we took from memory), and no efficiency was set against a measured one."}, "notes": ["Strongest means of largest area. Widths aren't calculated, and a narrow line may stand taller.", "Only a few kinds of bond are examined in naming a mode's motion, so it may also stretch others.", "Stability away from Γ wasn't calculated.", "The values leave out spin–orbit coupling."], "caution": "Some of these results are doubtful; see the notes after them.", "values": {"lines_allowed_by_symmetry": 21, "strongest_line_cm-1": 235, "strongest_line_percent_of_area": 32, "strongest_line_efficiency_1e-9_per_cm_per_sr": 4700, "total_efficiency_1e-9_per_cm_per_sr": 15000, "lines": [{"frequency_cm-1": 32, "symmetry": "B", "area_percent_of_strongest": null, "kinetic_energy_and_motion": "Ba 52%, Au 23%, Se 17%"}, {"frequency_cm-1": 37, "symmetry": "A", "area_percent_of_strongest": null, "kinetic_energy_and_motion": "Ba 54%, Au 26%"}, {"frequency_cm-1": 51, "symmetry": "B", "area_percent_of_strongest": 82, "kinetic_energy_and_motion": "Au 83%, Ba 15%"}, {"frequency_cm-1": 63, "symmetry": "B", "area_percent_of_strongest": 3, "kinetic_energy_and_motion": "Au 46%, Ba 41%"}, {"frequency_cm-1": 70, "symmetry": "A", "area_percent_of_strongest": 15, "kinetic_energy_and_motion": "Au 81%"}, {"frequency_cm-1": 78, "symmetry": "A", "area_percent_of_strongest": 6, "kinetic_energy_and_motion": "Ge 32%, Se 28%, Au 16%"}, {"frequency_cm-1": 84, "symmetry": "A", "area_percent_of_strongest": 12, "kinetic_energy_and_motion": "Au 99%"}, {"frequency_cm-1": 102, "symmetry": "B", "area_percent_of_strongest": "<1", "kinetic_energy_and_motion": "Se 31%, Ge 27%, Ba 26%"}, {"frequency_cm-1": 118, "symmetry": "A", "area_percent_of_strongest": 1, "kinetic_energy_and_motion": "Se 82%"}, {"frequency_cm-1": 119, "symmetry": "B", "area_percent_of_strongest": "<1", "kinetic_energy_and_motion": "Se 57%, Ba 26%"}, {"frequency_cm-1": 145, "symmetry": "B", "area_percent_of_strongest": 4, "kinetic_energy_and_motion": "Ge 52%, S 22%"}, {"frequency_cm-1": 168, "symmetry": "A", "area_percent_of_strongest": 6, "kinetic_energy_and_motion": "S 88%"}, {"frequency_cm-1": 179, "symmetry": "B", "area_percent_of_strongest": 1, "kinetic_energy_and_motion": "S 69%, Se 17%"}, {"frequency_cm-1": 203, "symmetry": "B", "area_percent_of_strongest": 12, "kinetic_energy_and_motion": "Se 76%, Au 19%"}, {"frequency_cm-1": 206, "symmetry": "A", "area_percent_of_strongest": 17, "kinetic_energy_and_motion": "Se 75%, Au 17%"}, {"frequency_cm-1": 235, "symmetry": "A", "area_percent_of_strongest": 100, "kinetic_energy_and_motion": "Se 59%, Ge 24%, S 17%"}, {"frequency_cm-1": 272, "symmetry": "B", "area_percent_of_strongest": 3, "kinetic_energy_and_motion": "Ge 59%, Se 39%"}, {"frequency_cm-1": 314, "symmetry": "B", "area_percent_of_strongest": 15, "kinetic_energy_and_motion": "S 88%; stretches Au–S"}, {"frequency_cm-1": 320, "symmetry": "A", "area_percent_of_strongest": 21, "kinetic_energy_and_motion": "S 83%; stretches Au–S"}, {"frequency_cm-1": 354, "symmetry": "A", "area_percent_of_strongest": 12, "kinetic_energy_and_motion": "S 76%, Ge 22%; stretches Ge–S"}, {"frequency_cm-1": 361, "symmetry": "B", "area_percent_of_strongest": 3, "kinetic_energy_and_motion": "S 69%, Ge 30%; stretches Ge–S"}], "optical_modes_by_where_symmetry_allows_them": {"Raman and infrared": "10A + 11B"}, "mean_electronic_permittivity": 6.81}, "structure": {"cell": {"a": 10.296, "b": 7.807, "c": 6.536, "beta": 127.5}, "sites": [["Ba", "2a", 0, 0, 0], ["Au", "4c", 0.1781, 0.4825, 0.16], ["Ge", "2b", 0, 0.487, 0.5], ["Se", "4c", 0.1684, 0.6654, 0.4557], ["S", "4c", 0.1619, 0.3191, 0.8477]], "relaxed_in": "r²SCAN+rVV10", "starting_structure": "a calculated one from the Open Quantum Materials Database"}, "ground_state": {"method": "r²SCAN+rVV10", "program": "dft", "energy_above_hull_meV_per_atom": 29, "magnetic_order": "none"}, "notes_on_the_results": {"notes": ["Its lines under 50 cm⁻¹ aren't counted among the strongest, in the shares or in the efficiencies. They lie close to the laser's own line, and their areas go nearly as the inverse square of an unsure frequency. As calculated, and in percent of the strongest line above 50 cm⁻¹, those areas are 39 at 32 and 20 at 37 cm⁻¹.", "The line at 51 cm⁻¹ is 82% as strong as the strongest, so a small error could make them change places.", "In the vibration at 235 cm⁻¹, with the largest move of an atom taken as 0.1 Å, the first-order changes of length include +0.03 Å for Ge–S (2.25 Å long), +0.15 Å for Ge–Se (2.37 Å long), −0.03 to −0.02 Å for Ba–S (3.30 to 3.46 Å long) and −0.06 to 0.00 Å for Ba–Se (3.35 to 3.52 Å long, and changing most at 3.52).", "With a least direct gap of only 0.94 eV in r²SCAN+rVV10, the Raman strengths are rough, and in our test a gap of 1.2 eV gave ZnO the wrong strongest line. They grow fast as a gap narrows, so any error in the gap shows in them, and a laser of 2.33 eV that is near the real gap, or above it, gives other strengths, by resonance.", "Polar modes are given at their transverse frequencies, with only the Raman area that is scattered within about 15 cm⁻¹ of those. Their longitudinal and oblique waves scatter at other frequencies, up to 378 cm⁻¹, and are left out of the lines, the total and the shares.", "The remaining notes are on the crystal's structure and ground state.", "At its size, the gap in r²SCAN+rVV10 is typically 20 to 40% too narrow, by our tests, and can be under half the real one."]}, "run_times": {"this_property": ["r²SCAN+rVV10 finite-difference Γ-point phonons with their ground state (8 atoms, 108 k-points): 2.0 min on 16 vCPUs (AMD EPYC).", "r²SCAN DFPT permittivity and Born charges with their ground state (8 atoms, 108 k-points, further k-points of its own for the field's response): 46 s on 16 vCPUs (AMD EPYC).", "r²SCAN DFPT Raman tensors and χ⁽²⁾ with their ground state (8 atoms, 4×4×4 k-mesh, 7×7×7 k-mesh for the density and further k-points of its own for the field's response): 5.5 min on 16 vCPUs (AMD EPYC).", "Together these used 2.2 vCPU-hours."]}}